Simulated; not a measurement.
{"formula": "BaIrTeO6", "space_group": "P312", "property": "infrared spectrum", "method": {"name": "r²SCAN, from the harmonic vibrations at Γ and the Born charges, with those charges from Berry phases, and with the electronic permittivity in HSE06", "program": "dft", "known_error": "In our tests of r²SCAN on 200 measured infrared and Raman lines of 41 crystals, half of the frequencies were within 1.6% and nine in ten within 7%, soft ones worst, but no intensity was compared with a measurement; none of those tests was on a magnet."}, "notes": ["In our tests HSE06's electronic permittivity was 5% below the measured one in MnO, and 7 to 25% below PBEsol+U's in four oxides.", "By symmetry, the optical modes are 3A1, seen in Raman spectra alone; 5A2, seen in infrared spectra alone; and 8E, seen in both Raman and infrared spectra.", "Only a few kinds of bond are examined in naming a mode's motion, so it may also stretch others.", "The magnetic order has less symmetry than the atoms, and the modes are averaged over its domains, so any splitting that it causes is left out.", "The lines are at their harmonic, transverse frequencies. Stability away from Γ wasn't calculated. Intensities are areas, averaged over directions and for a mole of the formula as it's written. A relative one has the largest as 100, and is null where symmetry forbids the line. Brackets give the direction of the field that is absorbed. Only the main shares of the kinetic energy are given.", "The values leave out spin–orbit coupling.", "The remaining notes are on the crystal's structure and ground state.", "The magnetic orders were compared without spin–orbit coupling, which is strong on Ir, and can change which is lowest.", "r²SCAN can choose the wrong magnetic order, or give one to a crystal that really has none."], "caution": "The crystal's structure or ground state is in some doubt; see the notes after the results.", "structure": {"cell": {"a": 5.282, "c": 5.788}, "sites": [["Ba", "1a", 0, 0, 0], ["Ir", "1d", "1/3", "2/3", 0.5], ["Te", "1f", "2/3", "1/3", 0.5], ["O", "6l", 0.3815, 0.0069, 0.6884]], "relaxed_in": "r²SCAN", "starting_structure": "a calculated one from the Alexandria database"}, "values": {"infrared_active_lines": 13, "strongest_line_cm-1": 464, "its_intensity_km_per_mol": 2914, "total_intensity_km_per_mol": 4909, "highest_polar_longitudinal_frequency_cm-1": 684, "lines": [{"frequency_cm-1": 89, "symmetry": "E (⊥ c)", "relative_intensity": 4, "raman_active": true, "kinetic_energy": "Ba 75%"}, {"frequency_cm-1": 113, "symmetry": "A2 (∥ c)", "relative_intensity": 4, "raman_active": false, "kinetic_energy": "Ba 66%, Ir 19%"}, {"frequency_cm-1": 177, "symmetry": "A2 (∥ c)", "relative_intensity": 0, "raman_active": false, "kinetic_energy": "Te 55%, Ir 33%"}, {"frequency_cm-1": 215, "symmetry": "E (⊥ c)", "relative_intensity": 1, "raman_active": true, "kinetic_energy": "O 97%"}, {"frequency_cm-1": 243, "symmetry": "A2 (∥ c)", "relative_intensity": 0, "raman_active": false, "kinetic_energy": "O 85%"}, {"frequency_cm-1": 281, "symmetry": "A1", "relative_intensity": null, "raman_active": true, "kinetic_energy": "O 100%"}, {"frequency_cm-1": 285, "symmetry": "E (⊥ c)", "relative_intensity": 1, "raman_active": true, "kinetic_energy": "Ir 42%, O 32%, Te 25%"}, {"frequency_cm-1": 298, "symmetry": "E (⊥ c)", "relative_intensity": 17, "raman_active": true, "kinetic_energy": "O 65%, Te 33%"}, {"frequency_cm-1": 464, "symmetry": "E (⊥ c)", "relative_intensity": 100, "raman_active": true, "kinetic_energy": "O 90%", "motion": "stretches Ir–O"}, {"frequency_cm-1": 528, "symmetry": "A2 (∥ c)", "relative_intensity": 0, "raman_active": false, "kinetic_energy": "O 95%", "motion": "stretches Te–O"}, {"frequency_cm-1": 544, "symmetry": "E (⊥ c)", "relative_intensity": 5, "raman_active": true, "kinetic_energy": "O 98%", "motion": "stretches Ir–O and Te–O"}, {"frequency_cm-1": 549, "symmetry": "E (⊥ c)", "relative_intensity": 5, "raman_active": true, "kinetic_energy": "O 99%", "motion": "stretches Te–O"}, {"frequency_cm-1": 564, "symmetry": "A1", "relative_intensity": null, "raman_active": true, "kinetic_energy": "O 100%", "motion": "stretches Te–O and Ir–O"}, {"frequency_cm-1": 608, "symmetry": "A2 (∥ c)", "relative_intensity": 27, "raman_active": false, "kinetic_energy": "O 79%", "motion": "stretches Ir–O"}, {"frequency_cm-1": 656, "symmetry": "E (⊥ c)", "relative_intensity": 2, "raman_active": true, "kinetic_energy": "O 96%", "motion": "stretches Te–O"}, {"frequency_cm-1": 672, "symmetry": "A1", "relative_intensity": null, "raman_active": true, "kinetic_energy": "O 100%"}]}, "ground_state": {"method": "r²SCAN", "program": "dft", "energy_above_hull_meV_per_atom": 25, "magnetic_order": "ferromagnetic", "kind_of_order_is_decided_in_this_method": false}, "notes_on_the_results": {"notes": ["The Born charges, as means over directions and each element's atoms, are 2.97 for Ba, 2.87 for Ir, 4.68 for Te and −1.75 for O. A line's dipole needn't follow from the mean Born charges, since their principal values run from 2.55 to 3.82 for Ba, from 1.78 to 3.42 for Ir, from 2.44 to 5.80 for Te and from −2.65 to −0.85 for O.", "The remaining notes are on the crystal's structure and ground state.", "The magnetic order is undecided, since an order that lay near or below parallel spins in rougher runs has no final run on this structure.", "A distortion to a lower symmetry strains the crystal by up to 0.9% and shifts atoms by up to 0.07 Å, which is averaged out in the structure that is given.", "Without a U, the gap in r²SCAN of a compound with moments on an open d shell can be several times too narrow."]}, "run_times": {"this_property": ["r²SCAN finite-difference Γ-point phonons with their ground state (18 atoms, 147 k-points, spin-polarised): 41 min on 16 vCPUs (Intel Xeon).", "r²SCAN single point with Berry-phase polarisation, 55 runs (18 atoms, 175 k-points, spin-polarised): 28 s to 1.9 min each on 16 vCPUs, summing to 51 min.", "HSE06 single point (18 atoms, 36 k-points, spin-polarised): 2.6 min on 16 vCPUs (Intel Xeon).", "HSE06 DFPT permittivity and Born charges with their ground state (18 atoms, 36 k-points, further k-points of its own for the field's response, spin-polarised): 19 min on 32 vCPUs (Intel Xeon).", "Together these used 35 vCPU-hours."]}}